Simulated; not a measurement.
{"formula": "Ba2SrMoO6", "space_group": "Fm-3m", "property": "orbital make-up of the electronic states", "method": {"name": "r²SCAN, with Löwdin's projections of the states", "program": "our DFT code", "known_error": "In our tests on 61 crystals, our DFT code and VASP agreed within 0.05 eV on a centre and 1 point on a share nine times in ten, but another choice of orbitals often changes a share by 10 to 60% of itself, and typically moves a centre by 0.1 eV, or by 0.3 for an early metal's d and 0.7 for a metal's p."}, "notes": ["Our DFT code projects the states on free atoms' orbitals, made orthogonal by Löwdin's method, and our own script averages over energy, so counts and shares are approximate.", "A shell's centre is the mean energy of the middle 80% of its filled states, over all its element's atoms, and its marks are the means around their 10% and 90% points. Its count includes its share of the bonds, so a formally empty shell has one too.", "What a shell has below the lowest energy that is counted, as in the 2s bands of N, O and F, is left out, so its count can be short.", "Energies are from the valence-band top, and states are counted down to −12 eV, or −17 for Ba 5p. A shell may have gaps between its marks, so its centre is a mean and needn't be a level. Weight in a distant band can pull a mark far out, and the centre too.", "The shares of the highest filled and the lowest empty state are means over any states that are degenerate with them. Those within 0.3 eV can differ, since a flatter band nearby can outweigh that state.", "The rest of the states lies in shells that aren't named, such as most elements' outer s, or in no orbital, as between the atoms. Most metals' empty p shells aren't projected on, so their neighbours' counts and shares take in part of that weight.", "The empty d shells of Ba and Sr are projected on for the shares, and not for the counts.", "The d shells of Ba and Sr are wide enough to take in part of the neighbours' states, so their weight in the filled states can be too high.", "These states are calculated without spin–orbit coupling, which would split Ba 5p.", "The remaining notes are on the crystal's structure and ground state.", "The gap in r²SCAN is typically 20 to 30% too narrow, by our tests."], "values": {"filled_shells": {"Ba 5p": {"electrons_per_atom": 5.9, "centre_eV": -11.27, "lower_mark_eV": -11.4, "upper_mark_eV": -11.2}, "Mo 4d": {"electrons_per_atom": 3.3, "centre_eV": -3.86, "lower_mark_eV": -4.2, "upper_mark_eV": -3.6}, "O 2p": {"electrons_per_atom": 5.1, "centre_eV": -1.67, "lower_mark_eV": -3.9, "upper_mark_eV": -0.3}}, "shares_within_0.3_eV_of_the_valence_band_top_percent": {"O 2p": 96, "Ba 5d": 2, "the rest": 1}, "shares_within_0.3_eV_of_the_conduction_band_bottom_percent": {"Mo 4d": 60, "O 2p": 16, "Ba 5d": 10, "Sr 4d": 10, "the rest": 3}, "shares_of_the_highest_filled_state_percent": {"O 2p": 99, "the rest": 1}, "shares_of_the_lowest_empty_state_percent": {"Mo 4d": 62, "Ba 5d": 12, "Sr 4d": 12, "O 2p": 11, "the rest": 3}}, "structure": {"cell": {"a": 8.596}, "sites": [["Ba", "8c", 0.25, 0.25, 0.25], ["Sr", "4a", 0, 0, 0], ["Mo", "4b", 0.5, 0.5, 0.5], ["O", "24e", 0.277, 0, 0]], "relaxed_in": "r²SCAN", "starting_structure": "a calculated one from the Open Quantum Materials Database"}, "ground_state": {"method": "r²SCAN", "program": "our DFT code", "energy_above_hull_meV_per_atom": 24, "magnetic_order": "none"}, "notes_on_the_results": {"notes": ["The highest energy at which Ba 5p holds most of the states is −11.11 eV, and the next band begins 6.65 eV above that.", "The remaining notes are on the crystal's structure and ground state.", "The crystal lies 24 meV per atom above another structure of this formula, one from Alexandria in space group P2_1/c."]}, "run_times": {"this_property": ["Our DFT code, r²SCAN single point with density of states, 2 runs (10 atoms, 5×5×5 k-mesh, 11×11×11 k-mesh for the density of states): 5 to 6 s each on 16 vCPUs (AMD EPYC).", "Of these, the runs added for the analysis of the shells (methods run: r²SCAN) used 80 vCPU-seconds.", "Of these, the runs added for the analysis of the band edges (methods run: r²SCAN) used 96 vCPU-seconds.", "A calculation may also rest on runs that weren't added for it."]}}